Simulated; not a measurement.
{"formula": "RbGaCr2O8", "space_group": "C2/m", "property": "point defect", "of": {"defect": "Ga on Cr's site"}, "method": {"name": "r²SCAN supercell at one k-point, searched from several starting structures in PBEsol, corrected for its size, and set against HSE06's band edges", "program": "VASP 6.6.1, with our DFT code for the band edges and the permittivity, and pydefect 0.10.1 for the correction"}, "notes": ["Charges from +3 to −3 were calculated, in a supercell of 48 atoms whose images lie 9.7 Å apart. There, at one mean-value k-point, away from Γ, VASP relaxed 26 defect structures with PBEsol, and then, with r²SCAN, the best at each charge that the defect held. A relaxation stops, often at its first step in the second functional, once it is predicted to gain under 4 meV more in the first or 8 meV in the second, and that gain is counted. One that runs out of steps may have up to 50 meV left. The size correction (after Kumagai and Oba) uses a static permittivity of 5.4 to 9.1 by axis.", "The remaining notes are on the crystal's structure and ground state.", "In a chromate or an alkali metal's vanadate, the gap in r²SCAN can be too wide, as four were by 15 to 23% in our tests."], "caution": "Some of these results are doubtful; see the notes after them.", "structure": {"cell": {"a": 8.59, "b": 5.442, "c": 8.035, "beta": 95.94}, "sites": [["Rb", "2a", 0, 0, 0], ["Ga", "2c", 0, 0, 0.5], ["Cr", "4i", 0.3771, 0, 0.695], ["O", "4i", 0.2278, 0, 0.5518], ["O", "4i", 0.3231, 0, 0.8794], ["O", "8j", 0.0159, 0.2491, 0.327]], "relaxed_in": "r²SCAN", "starting_structure": "a calculated one from the Materials Cloud three-dimensional crystals database, as copied in the data set Massive Atomic Diversity"}, "values": {"stable_charges": null, "transition_levels": null, "formation_energy_with_fermi_level_at_valence_band_top_eV": null, "formation_energy_with_fermi_level_in_mid_gap_eV": null}, "ground_state": {"method": "r²SCAN", "program": "our DFT code", "energy_above_hull_meV_per_atom": 0, "magnetic_order": "none"}, "notes_on_the_results": {"notes": ["The band edges are HSE06's, by our DFT code, 3.8 eV apart. Aligned by the mean electrostatic potential, HSE06's valence-band top lies 0.67 eV below r²SCAN's, and its conduction-band bottom 0.44 eV above r²SCAN's, whose gap is 2.65 eV with the supercell's settings. Unless it is said below, a deep level stays put while those edges move, so its depth changes by that edge's shift.", "The defect's levels aren't settled, since at a charge of +3 and +2 the whole cell rearranged. Started from the same rearrangement, the perfect supercell gains nothing that matters in PBEsol, so the rearrangement is the defect's own, and reaches too far for this cell.", "The study goes on without counting those runs of the defect, so none of the numbers below is settled. That leaves no calculated state at a charge of +3 and +2, though one there may be stable. It may lie far lower, so any formation energy below may be far too high, and any charge beyond those that were calculated is a guess. As the Fermi level rises through the gap, the defect's charge goes from +1 to 0, then −1, then −2. (+1/0) lies 1.81 eV above the valence-band top and 1.95 eV below the conduction-band bottom. (0/−1) lies 2.58 eV above the valence-band top and 1.18 eV below the conduction-band bottom. (−1/−2) lies 2.89 eV above the valence-band top and 0.87 eV below the conduction-band bottom.", "At a charge of −2, with one unpaired electron and 89% of the atoms' spin on one O, it has 4 O at 1.80 to 1.89 Å, where Cr had 4 O at 1.60 to 1.67 Å. At a charge of −1, it has 4 O at 1.74 to 1.90 Å, where Cr had 4 O at 1.60 to 1.67 Å, and lies 0.4 Å off the site, and one O atom has moved 1.0 Å off its site, and two O have formed a bond of 1.51 Å. At a charge of 0, with one unpaired electron and 95% of the atoms' spin on two O, it has 4 O at 1.71 to 2.06 Å, where Cr had 4 O at 1.60 to 1.67 Å, and lies 0.8 Å off the site, and one O atom has moved 1.2 Å off its site, and two O have formed a bond of 1.36 Å. At a charge of +1, with two unpaired electrons and 95% of the atoms' spin on two O, it has 3 O at 1.73 to 1.94 Å, where Cr had 4 O at 1.60 to 1.67 Å (of which 2 O are now 2.95 to 3.14 Å away), and lies 2.1 Å off the site, and one O atom has moved 1.4 Å off its site, and two O have formed a bond of 1.22 Å.", "Formation energy, not settled: 4.72 eV with the Fermi level in mid-gap (2.90 eV at the valence-band top and 2.66 eV at the conduction-band bottom), with chemical potentials, counted from the elements at 0 K, of −4.36 eV for Ga and −5.53 eV for Cr, in equilibrium with solid Ga₂O₃ from the Materials Project, solid Rb₂Cr₂O₇ from the Materials Project and solid RbCr₃O₈ from the Materials Project. By these energies the crystal can't form from O₂ at 1000 K and 1 bar (−1.10 eV for O), so the growth that needs the least of that gas is taken, whether or not it is the best.", "At a charge of +1 the defect can capture an electron from the conduction-band bottom, which frees 1.95 eV. Its luminescence isn't settled, since its levels aren't, so these numbers are only for information. The atoms then move, by 11.7 amu^½ Å in mass-weighted distance, and give 1.40 eV to phonons, so the emission peaks at 0.56 eV. Of that relaxation, 0.24 eV is the correction for the cell's size, mostly for the ions' polarisation beyond it. The motion and its forces are only those within the cell. By the forces that set off that motion, the phonons' mean energy is 35 meV, and so the Huang–Rhys factor is 40. That makes the band 0.52 eV wide at half its height in the cold, and 0.68 eV at 300 K. The two states' parabolas cross 0.06 eV up, which is the classical barrier to capture without light. Any error in HSE06's gap passes into these energies.", "At a charge of +3, +2 and +1 at least one starting structure didn't settle, or rearranged the whole cell, and is left out.", "These further numbers aren't settled. States at a charge of +3 and +2 aren't counted, since the whole cell rearranged. If they are counted, then by r²SCAN's own states, at +3, +2, +1, 0, −1, −2 and −3, (+2/+1) lies 0.87 eV above the valence-band top, and the uncounted state at a charge of +3 misses being stable by 0.00 eV.", "Each charge's spin was chosen at a k-point that splits degenerate levels, and in PBEsol unless another came close there, so a higher one may be the true one. At a charge of +1 it has moved so far that it is really an interstitial beside a vacancy. This Ga has no valence electron left to give once the defect's charge is −3, so at −1 the further holes are on the host's atoms. Only the nearest neighbours are listed, so longer bonds may be left out."], "on_the_method": {"known_error": "This sort of defect wasn't checked systematically, but donors' levels deeper than 0.1 eV were 0.4 eV from measured ones on average, and anion vacancies' 0.6 eV; formation energies were 0.5 eV off for Schottky and Frenkel pairs, nearly all in halides, and a like calculation of neutral oxygen vacancies was 0.8 eV off."}}, "run_times": {"this_property": ["Our DFT code, r²SCAN single point (12 atoms, 48 k-points): 9 s on 4 vCPUs (Intel Xeon).", "Our DFT code, HSE06 single point with band energies (12 atoms, 63 k-points, bands at 5 k-points): 86 s on 16 vCPUs (AMD EPYC).", "Our DFT code, r²SCAN single point with band energies (12 atoms, 108 k-points, bands at 4 k-points): 12 s on 4 vCPUs (Intel Xeon).", "Our DFT code, r²SCAN DFPT Γ-point phonons, permittivity and Born charges with their ground state (12 atoms, 96 k-points, further k-points of its own for the field's response): 29 s on 16 vCPUs (AMD EPYC).", "pydefect, finite-size charge corrections, 30 runs: 1 to 3 s each on 4 vCPUs, summing to 66 s.", "Its runs, timed or not, include those on the perfect crystal, and any on an element, but not those behind its hull of competing phases."]}}